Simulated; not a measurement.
{"formula": "Cd2V2O7", "space_group": "C2/m", "property": "relaxed structure and formation energy", "method": {"name": "r²SCAN", "program": "dft", "known_error": "On oxides and halides in our tests, it missed measured formation enthalpies by 0.07 eV per atom and volumes by 1% on average. Its competing phases and elements may have used one too. Put on one zero, their energies agreed within 0.13 meV per atom in nine of ten, but about one magnetic run in fifty ended in another state."}, "notes": ["A learned potential took the relaxation's first steps, and DFT finished it. No distortion of lower symmetry was looked for, except any that an order of spins or orbitals brings, so the crystal may be unstable against one.", "The hull is built from a list of measured and predicted phases of these elements, in the same method. Most of those were relaxed by a learned potential and then loosely by DFT, which in a few left the potential's cell as it was.", "In our tests the cohesive energies of 22 transition metals missed by 0.4 eV per atom on average, and a compound carries its elements' errors in proportion.", "A label such as O1 counts that element's sites, in the structure's order.", "The formation energy is relative to hcp Cd, bcc V and O₂ molecules.", "In our tests on thirteen oxides of pentavalent V, the gap in r²SCAN was from 13% narrower than the measured one to 30% wider, and more often wider."], "structure": {"cell": {"a": 7.049, "b": 9.028, "c": 4.991, "beta": 103.09}, "sites": [["Cd", "4g", 0, 0.3059, 0], ["V", "4i", 0.2267, 0, 0.4083], ["O", "2c", 0, 0, 0.5], ["O", "4i", 0.3949, 0, 0.7113], ["O", "8j", 0.2376, 0.1552, 0.2203]], "relaxed_in": "r²SCAN", "before_relaxation": {"source": "a calculated one from the Materials Project", "space_group": "C2/m", "cell": {"a": 7.063, "b": 9.065, "c": 5.007, "beta": 103.09}, "sites": [["Cd", "4g", 0, 0.3058, 0], ["V", "4i", 0.227, 0, 0.4082], ["O", "2c", 0, 0, 0.5], ["O", "4i", 0.396, 0, 0.712], ["O", "8j", 0.2377, 0.1556, 0.22]]}}, "values": {"formation_energy_eV_per_atom": -2.172, "energy_above_hull_meV_per_atom": 0, "cohesive_energy_eV_per_atom": 5.02, "band_gap_eV": 2.85, "gap_is_direct": false, "least_direct_gap_eV": 3.08, "density_g_per_cm3": 4.71, "volume_Å3_per_atom": 14.06, "magnetic_order": "none", "dimensions_of_bonding": 3, "is_polar": false, "nearest_neighbours_Å": {"V–O": 1.7, "Cd–O": 2.24}, "neighbours": {"Cd": "6 O (2 at 2.24, 2 at 2.28 and 2 at 2.38 Å)", "V": "4 O (3 at 1.70 and 1 at 1.76 Å) [VO₄ tetrahedron, angles 105 to 112°]", "O1": "2 V at 1.76 Å (180° apart)", "O2": "1 V at 1.70 Å and 2 Cd at 2.28 Å", "O3": "1 V at 1.70 Å and 2 Cd at 2.24 and 2.38 Å"}, "shortest_distances_of_other_pairs_Å": {"Cd–Cd": 3.5, "V–V": 3.52, "Cd–V": 3.57}, "lowest_mixture_of_other_formulas": [{"formula": "Cd3V2O8", "space_group": "Pmc2_1", "share_of_atoms": 0.591, "formation_energy_eV_per_atom": -2.013, "structure_is_from": "the Materials Project"}, {"formula": "CdV2O6", "space_group": "C2/m", "share_of_atoms": 0.409, "formation_energy_eV_per_atom": -2.302, "structure_is_from": "the Materials Project"}], "energy_above_that_mixture_meV_per_atom": -41}, "measured": ["The measured heat capacity is 20.3 J/(K·mol of atoms), at 320 K, by differential scanning calorimetry (Denisova et al., Physics of the Solid State, 2017).", "Measured on V2Cd2O7 (P-1): volume 12.79 Å³/atom (296 K, diffraction)."], "notes_on_the_results": {"notes": ["Through its 6 O, Cd shares edges with 3 Cd, and corners with 6 V. Through its 4 O, V shares corners with 6 Cd and 1 V (V–O–V 180°).", "Another structure of this formula, a measured one (COD 2238816) in space group P-1, lies 6 meV per atom above the crystal.", "The relaxed crystal is itself among the listed phases, one from the Materials Project, and the Materials Project or the COD lists a sample in its space group.", "No moments survive from a start with parallel spins.", "The band gap is indirect, from the zone-boundary point k = (0, 0, 0.5) to a point near k = (0.5, 0.01, −0.21). The least direct gap lies at a point near k = (0.54, 0.25, −0.21). Here k is in the reciprocal axes of the conventional cell."]}, "run_times": {"relaxation_and_ground_state": ["r²SCAN single point, 2 runs (11 atoms): 10 s (288 k-points) and 31 s (60 k-points, spin-polarised) on 4 vCPUs (AMD EPYC).", "r²SCAN relaxation (11 atoms, 60 k-points, 7 steps): 8 s on 4 vCPUs (Intel Xeon 6975P-C).", "r²SCAN single point with band energies, 3 runs (11 atoms, 60 k-points): from 6 s (bands at 30 k-points) to 13 s (bands at 126 k-points) on 4 vCPUs, summing to 28 s.", "Together these used 5.1 vCPU-minutes."]}}